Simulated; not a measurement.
{"formula": "Al(OH)2At·2H2O", "space_group": "C2/c", "property": "electric field gradients and quadrupole couplings", "method": {"name": "r²SCAN+rVV10", "program": "dft", "known_error": "In our tests on 74 crystals, 83 quadrupole couplings of various elements lay typically 10% from the measured ones, and within 25% four times in five, though small ones can be far off."}, "notes": ["The gradients are for atoms at rest. Vzz is the tensor's principal value of largest size. A coupling is the size of eQVzz/h, for the isotope's tabulated quadrupole moment Q (Stone, IAEA, INDC(NDS)-0833, 2021). A site's number counts its element's sites in the structure's order.", "Spin–orbit coupling is left out, which can move the gradients at and beside At. In our tests it moved some heavy elements' by next to nothing, and Bi's in Bi₂Se₃ by over half.", "We haven't compared a gradient at At with measurement, so the known error doesn't cover it.", "Our tests had no ²H. Where water or a CH₃, NH₃ or NH₄ group turns, a measured coupling is an average, and can be far smaller.", "The remaining notes are on the crystal's structure and ground state.", "Nearly all the compounds of At from which the hull is built are copies of like elements' compounds, so a missing competing phase is likelier than usual.", "Spin–orbit coupling, left out unless a result names it, is strong in At. In our r²SCAN tests it raised four astatides' formation energies by 0.2 eV per At atom, lowered KAtF₄'s by as much, and narrowed the astatides' gaps by up to 0.9 eV.", "The gap in r²SCAN+rVV10 is typically 20 to 30% too narrow, by our tests.", "With spin–orbit coupling a gap in r²SCAN+rVV10 is usually too narrow, so it needn't be nearer the real one than the gap without."], "values": {"sites": {"Al": {"Vzz_1e21_V_per_m2": -1.51, "asymmetry": 0.51, "Vzz_axis": "towards a neighbouring O", "isotope": "27Al", "quadrupole_coupling_size_MHz": 5.34, "highest_NQR_line_MHz": 1.53}, "O1": {"Vzz_1e21_V_per_m2": 12.4, "asymmetry": 0.59, "isotope": "17O", "quadrupole_coupling_size_MHz": 7.68, "highest_NQR_line_MHz": 2.17}, "O2": {"Vzz_1e21_V_per_m2": -15.0, "asymmetry": 0.62, "isotope": "17O", "quadrupole_coupling_size_MHz": 9.31, "highest_NQR_line_MHz": 2.62}, "H1": {"Vzz_1e21_V_per_m2": 3.51, "asymmetry": 0.14, "isotope": "2H", "quadrupole_coupling_size_MHz": 0.243, "highest_NQR_line_MHz": 0.191}, "H2": {"Vzz_1e21_V_per_m2": 4.26, "asymmetry": 0.06, "isotope": "2H", "quadrupole_coupling_size_MHz": 0.295, "highest_NQR_line_MHz": 0.225}, "H3": {"Vzz_1e21_V_per_m2": 3.74, "asymmetry": 0.13, "isotope": "2H", "quadrupole_coupling_size_MHz": 0.258, "highest_NQR_line_MHz": 0.202}, "At": {"Vzz_1e21_V_per_m2": 13.0, "asymmetry": 0.39}}}, "structure": {"cell": {"a": 9.721, "b": 13.589, "c": 5.179, "beta": 121.34}, "sites": [["Al", "4e", 0, 0.0484, 0.25], ["O", "8f", 0.119, 0.0392, 0.6668], ["O", "8f", 0.1364, 0.1588, 0.2749], ["H", "8f", 0.0894, 0.2109, 0.1211], ["H", "8f", 0.2182, 0.0719, 0.8081], ["H", "8f", 0.2412, 0.1443, 0.3007], ["At", "4e", 0, 0.6439, 0.25]], "relaxed_in": "r²SCAN+rVV10", "starting_structure": "a guess, made by putting other elements into another crystal's structure, with its cell estimated from like compounds, by learned potentials and a fit to DFT's volumes"}, "ground_state": {"method": "r²SCAN+rVV10", "program": "dft", "energy_above_hull_meV_per_atom": 0, "magnetic_order": "none"}, "notes_on_the_results": {"notes": ["By Löwdin's projections, Al's p orbital along the axis of Vzz holds 0.40 electrons, and the two across it 0.40 each on average. These counts move charge from anions to cations, so they compare only between sites with like neighbours, and to about 0.03 electron. In our tests an imbalance of under 0.2 electron followed the gradient poorly."]}, "run_times": {"this_property": ["r²SCAN+rVV10 single point with electric field gradients (24 atoms, 135 k-points): 12 s on 16 vCPUs (Intel Xeon).", "r²SCAN+rVV10 single point (24 atoms, 135 k-points): 14 s on 16 vCPUs (Intel Xeon).", "Together these used 6.9 vCPU-minutes."]}}